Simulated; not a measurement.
{"formula": "CuCrSnSe4", "space_group": "Imma", "property": "band gap", "method": {"name": "HSE06, without phonons or spin–orbit coupling, but for the values that name the coupling", "program": "dft", "known_error": "In our tests on 44 magnetic insulators of 3d metals, HSE06 missed the measured gap, mostly an edge of absorption, by 0.7 eV on average, and was usually too wide."}, "notes": ["Whether the gap is direct is judged in the zone of the magnetic cell, which is twice as large as the crystal's primitive cell and folds its bands.", "HSE06 can open a false gap in a magnetic chalcogenide, pnictide or intermetallic compound of V, Cr, Fe, Co or Ni that is really a metal, or make a real gap far too wide: in one of our tests three times the measured one.", "That is with the moments along c, and is only an estimate, since a magnet's band edges may be other states in the two methods.", "The remaining notes are on the crystal's structure and ground state.", "r²SCAN can choose the wrong magnetic order, or give one to a crystal that really has none."], "caution": "The crystal's structure or ground state is in some doubt; see the notes after the results.", "structure": {"cell": {"a": 7.544, "b": 7.666, "c": 10.693}, "sites": [["Cu", "4e", 0, 0.25, 0.6333], ["Cr", "4c", 0.25, 0.25, 0.25], ["Sn", "4a", 0, 0, 0], ["Se", "8h", 0, 0.0213, 0.2509], ["Se", "8i", 0.2475, 0.25, 0.4891]], "relaxed_in": "r²SCAN", "starting_structure": "a calculated one from the Materials Project"}, "values": {"band_gap_eV": 0.56, "gap_type": "direct", "least_direct_gap_eV": 0.56, "band_gap_with_spin_orbit_eV": 0.5}, "measured": ["Measured on CuCrSnSe4 (cubic, Fd-3m): band gap 0.5 eV."], "ground_state": {"method": "r²SCAN", "program": "dft", "energy_above_hull_meV_per_atom": 0, "band_gap_eV": 0.19, "band_gap_with_spin_orbit_eV": 0.14, "magnetic_order": "antiferromagnetic"}, "notes_on_the_results": {"notes": ["The gap with spin–orbit coupling is HSE06's, less the 0.06 eV that the coupling takes from the gap in r²SCAN on this structure.", "The coupling changes the ground state's gap, and its direct gaps on average, by so little that the bands are taken not to be inverted by it.", "The remaining notes are on the crystal's structure and ground state.", "The ground state's band edges weren't searched for again with spin–orbit coupling, so its gap with that may be too wide.", "Calculated moments can open a gap as narrow as this crystal's in one that is really a metal, as r²SCAN's do in TaSe₂, though a real gap may also be wider."]}, "run_times": {"this_property": ["HSE06 single point with band energies, 2 runs (28 atoms, 18 k-points, spin-polarised): 93 s (bands at 4 k-points) and 1.9 min (bands at 7 k-points) on 32 vCPUs (AMD EPYC).", "PBEsol+U single point, 6 runs (28 atoms, 4 k-points, spin-polarised): 19 to 28 s each on 4 vCPUs (AMD EPYC), summing to 2.3 min.", "PBEsol+U search for the lowest filling of the orbitals (28 atoms, 4 k-points, spin-polarised, light settings): 27 s on 4 vCPUs (AMD EPYC).", "HSE06 single point with band energies (28 atoms, 18 k-points, bands at 4 k-points, spin-polarised): 11 min on 32 vCPUs (AMD EPYC).", "Together these used 8.0 vCPU-hours."]}}